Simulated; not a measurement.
{"formula": "Na3Y3TeS8", "space_group": "R-3m", "property": "orbital make-up of the electronic states", "method": {"name": "r²SCAN, with Löwdin's projections of the states", "program": "our DFT code", "known_error": "In our tests on 61 crystals, our DFT code and VASP agreed within 0.05 eV on a centre and 1 point on a share nine times in ten, but another choice of orbitals often changes a share by 10 to 60% of itself, and typically moves a centre by 0.1 eV, or by 0.3 for an early metal's d and 0.7 for a metal's p."}, "notes": ["Our DFT code projects the states on free atoms' orbitals, made orthogonal by Löwdin's method, and our own script averages over energy, so counts and shares are approximate.", "A shell's centre is the mean energy of the middle 80% of its filled states, over all its element's atoms, and its marks are the means around their 10% and 90% points. Its count includes its share of the bonds, so a formally empty shell has one too.", "Energies are from the valence-band top, and states are counted down to −17 eV. A shell may have gaps between its marks, so its centre is a mean and needn't be a level. Weight in a distant band can pull a mark far out, and the centre too.", "The shares of the highest filled and the lowest empty state are means over any states that are degenerate with them. Those within 0.3 eV can differ, since a flatter band nearby can outweigh that state.", "The rest of the states lies in shells that aren't named, such as most elements' outer s, or in no orbital, as between the atoms. Most metals' empty p shells aren't projected on, so their neighbours' counts and shares take in part of that weight.", "The d shell of Y is wide enough to take in part of the neighbours' states, so its weight in the filled states can be too high.", "These states are calculated without spin–orbit coupling, which would split Te 5p.", "The remaining notes are on the crystal's structure and ground state.", "The gap in r²SCAN is typically 20 to 30% too narrow, by our tests."], "structure": {"cell": {"a": 7.916, "c": 19.947}, "sites": [["Na", "9d", 0.5, 0, 0.5], ["Y", "9e", 0.5, 0, 0], ["Te", "3a", 0, 0, 0], ["S", "6c", 0, 0, 0.2577], ["S", "18h", 0.1621, 0.8379, 0.0744]], "relaxed_in": "r²SCAN", "starting_structure": "a calculated one from the Alexandria database"}, "values": {"filled_shells": {"Y 4d": {"electrons_per_atom": 1.7, "centre_eV": null, "lower_mark_eV": null, "upper_mark_eV": -1.3}, "Te 5s": {"electrons_per_atom": 2.0, "centre_eV": -10.84, "lower_mark_eV": -14.1, "upper_mark_eV": -1.2}, "Te 5p": {"electrons_per_atom": 2.9, "centre_eV": null, "lower_mark_eV": null, "upper_mark_eV": -3.7}, "S 3p": {"electrons_per_atom": 4.8, "centre_eV": -2.01, "lower_mark_eV": -3.8, "upper_mark_eV": -1.0}}, "shares_within_0.3_eV_of_the_valence_band_top_percent": {"S 3p": 73, "Te 5s": 15, "Y 4d": 11, "Te 5p": 1, "the rest": 1}, "shares_within_0.3_eV_of_the_conduction_band_bottom_percent": {"Te 5p": 46, "S 3p": 27, "Y 4d": 15, "the rest": 12}, "shares_of_the_highest_filled_state_percent": {"S 3p": 75, "Te 5s": 16, "Y 4d": 9, "the rest": 1}, "shares_of_the_lowest_empty_state_percent": {"Te 5p": 49, "S 3p": 22, "Y 4d": 17, "the rest": 12}}, "ground_state": {"method": "r²SCAN", "program": "our DFT code", "energy_above_hull_meV_per_atom": 17, "magnetic_order": "none"}, "notes_on_the_results": {"notes": ["Part of Y 4d lies far down, among the s bands, which pull its lower mark down to −11.9 eV, and can pull its centre too, which comes out at −3.45 eV, so neither is given as a value.", "Part of Te 5p lies far down, among the s bands, which pull its lower mark down to −12.0 eV, and can pull its centre too, which comes out at −5.17 eV, so neither is given as a value."]}, "run_times": {"this_property": ["Our DFT code, r²SCAN single point with density of states (15 atoms, 4×4×4 k-mesh, 9×9×9 k-mesh for the density of states): 15 s on 16 vCPUs (Intel Xeon)."]}}